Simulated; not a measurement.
{"formula": "Hf4RhCu", "space_group": "P4/mmm", "property": "orbital make-up of the electronic states", "method": {"name": "r²SCAN, with Löwdin's projections of the states", "program": "our DFT code", "known_error": "In our tests on 61 crystals, our DFT code and VASP agreed within 0.05 eV on a centre and 1 point on a share nine times in ten, but another choice of orbitals often changes a share by 10 to 60% of itself, and typically moves a centre by 0.1 eV, or by 0.3 for an early metal's d and 0.7 for a metal's p."}, "notes": ["Our DFT code projects the states on free atoms' orbitals, made orthogonal by Löwdin's method, and our own script averages over energy, so counts and shares are approximate.", "A shell's centre is the mean energy of the middle 80% of its filled states, over all its element's atoms, and its marks are the means around their 10% and 90% points. Its count includes its share of the bonds, so a formally empty shell has one too.", "Energies are from the Fermi level, and states are counted down to −12 eV, or −17 for Hf 5d. A shell may have gaps between its marks, so its centre is a mean and needn't be a level. Weight in a distant band can pull a mark far out, and the centre too.", "Densities of states are of both spins, and are converged to about 5%, except beside narrow peaks and in dips. Those at the Fermi level are averaged over about 0.1 eV, so beside a steep edge they take in its tail.", "The rest of the states lies in shells that aren't named, such as most elements' outer s, or in no orbital, as between the atoms. Most metals' empty p shells aren't projected on, so their neighbours' counts and shares take in part of that weight.", "These states are calculated without spin–orbit coupling, which would split Hf 5d."], "structure": {"cell": {"a": 3.213, "c": 10.837}, "sites": [["Hf", "2g", 0, 0, 0.3421], ["Hf", "2h", 0.5, 0.5, 0.1531], ["Rh", "1a", 0, 0, 0], ["Cu", "1d", 0.5, 0.5, 0.5]], "relaxed_in": "r²SCAN", "starting_structure": "a calculated one from the Alexandria database"}, "values": {"filled_shells": {"Hf 5d": {"electrons_per_atom": 3.1, "centre_eV": -1.85, "lower_mark_eV": -4.2, "upper_mark_eV": -0.4}, "Rh 4d": {"electrons_per_atom": 8.3, "centre_eV": -3.19, "lower_mark_eV": -4.4, "upper_mark_eV": -1.5}, "Cu 3d": {"electrons_per_atom": 9.7, "centre_eV": -3.39, "lower_mark_eV": -3.9, "upper_mark_eV": -2.4}}, "states_at_the_fermi_level_per_eV_per_atom": 0.55, "mean_states_per_eV_per_atom_in_ranges_from_the_fermi_level": {"−1.5 to 0 eV": 0.93, "−0.3 to 0 eV": 0.61, "0 to 0.3 eV": 0.54, "0 to 1.5 eV": 0.6}, "shares_at_the_fermi_level_percent": {"Hf 5d": 59, "Rh 4d": 18, "Cu 3d": 2, "the rest": 20}, "states_at_the_fermi_level_per_eV_per_atom_of_its_element": {"Hf 5d": 0.49, "Rh 4d": 0.59, "Cu 3d": 0.083}}, "ground_state": {"method": "r²SCAN", "program": "our DFT code", "energy_above_hull_meV_per_atom": 4, "magnetic_order": "none"}, "notes_on_the_results": {"notes": ["Within 1.5 eV of the Fermi level the density of states, per eV and atom and averaged over about 0.1 eV, is highest (1.87) at −0.65 eV. It stays above half of that from −1.03 to −0.38 eV. Within 1.5 eV of the Fermi level it is lowest (0.48) at −1.25 eV."]}, "run_times": {"this_property": ["Our DFT code, r²SCAN single point with density of states (6 atoms, 484 k-points, 2,400-point k-mesh for the density of states): 55 s on 4 vCPUs (AMD EPYC)."]}}